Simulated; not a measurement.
{"formula": "K2NiP2O6", "space_group": "R-3m", "property": "refractive index and optical absorption", "method": {"name": "r²SCAN+U by independent particles, moved to HSE06's gap, without excitons, local fields, phonons or spin–orbit coupling", "program": "dft", "known_error": "We have no test on magnets, and in our tests on 54 other crystals with direct gaps over 1.2 eV, it missed the refractive index measured below the gap by 3% on average."}, "notes": ["In a magnet one shift for all transitions is crude, and those within an ion's own shell, which colour many such crystals, are missing.", "The onsets share the error of HSE06's gap. In our tests on 44 magnetic insulators of 3d metals, HSE06 missed the measured gap, mostly an edge of absorption, by 0.7 eV on average, and was usually too wide.", "The remaining notes are on the crystal's structure and ground state.", "In our tests on oxides of divalent Mn or Ni, the gap in r²SCAN with a U was mostly too narrow, by up to 1.8 eV.", "r²SCAN+U can choose the wrong magnetic order, or give one to a crystal that really has none."], "caution": "The crystal's structure or ground state is in some doubt; see the notes after the results.", "values": {"refractive_index_at_long_wavelengths": 1.71, "electronic_permittivity": 2.93, "refractive_index_at_589_nm": 1.73, "refractive_index_at_589_nm_by_polarisation": {"across c": 1.74, "along c": 1.72}, "birefringence_at_long_wavelengths": 0.015, "birefringence_at_589_nm": 0.013, "abbe_number": 47, "onset_of_direct_absorption_at_1_per_μm_eV": 5.03, "onset_above_band_gap_eV": 0.04, "onset_of_direct_absorption_at_10_per_μm_eV": 5.04, "direct_absorption_at_589_nm_per_μm": 0, "efficiency_of_an_ideal_solar_cell_0.5_μm_thick_by_direct_absorption_percent": 0.0}, "structure": {"cell": {"a": 5.504, "c": 16.221}, "sites": [["K", "6c", 0, 0, 0.2249], ["Ni", "3a", 0, 0, 0], ["P", "6c", 0, 0, 0.4329], ["O", "18h", 0.155, 0.845, 0.5916]], "relaxed_in": "r²SCAN+U (U = 2.4 eV on Ni)", "starting_structure": "a calculated one from the Alexandria database"}, "ground_state": {"method": "r²SCAN+U", "program": "dft", "energy_above_hull_meV_per_atom": 86, "magnetic_order": "antiferromagnetic"}, "notes_on_the_results": {"notes": ["Every transition is moved up by 1.15 eV, which makes the least direct gap 5.03 eV, as in HSE06. The band gap in HSE06 is 4.99 eV, and without phonons nothing is absorbed between the two.", "The transition across r²SCAN+U's least direct gap is weak: its Kane energy 2|p|²/m is 0.55 eV, as a mean over polarisations (0.74 across c and 0.18 along c). That is summed over the 2 transitions within about 0.03 eV of the lowest. The first transition at that point whose mean Kane energy is 1 eV or more lies 3.01 eV higher. But absorption is strong just above that gap, so the transition across the least direct gap doesn't describe the edge.", "Up to 12 eV, the mean ε₂, smoothed by 0.1 eV, has peaks of 1.8 at 5.1 eV, 0.84 at 5.6 eV, 1.9 at 8.2 eV and 3.5 at 10.5 eV.", "The remaining notes are on the crystal's structure and ground state.", "The lowest calculated mixture of competing phases rests on the fitted energy of Ni, with which that metal's compounds are usually off by 0.1 eV for each of its atoms, and seldom by over 0.3. Alloys and other metal-rich compounds of Ni are left out in r²SCAN+U, and one of them might lower the mixture."]}, "run_times": {"this_property": ["HSE06 single point with band energies (22 atoms, 25 k-points, bands at 6 k-points, spin-polarised): 92 s on 16 vCPUs (Intel Xeon).", "r²SCAN+U single point with independent-particle optics (22 atoms, 200 k-points, 155 bands, k·p interpolation between the k-points, spin-polarised): 51 s on 16 vCPUs (Intel Xeon).", "r²SCAN+U single point with independent-particle optics (22 atoms, 200 k-points, 1 k-point for the optics, 47 empty bands, spin-polarised): 41 s on 16 vCPUs (Intel Xeon).", "Together these used 49 vCPU-minutes."]}}